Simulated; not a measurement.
{"formula": "Sn3S", "space_group": "Pmm2", "property": "optical response and colour of a metal", "method": {"name": "r²SCAN+rVV10", "program": "dft", "known_error": "In our tests on 21 metals, its reflectance near 633 nm missed the measured one by 4 percentage points in the median, but by 19 to 28 in copper, TiN and AuAl₂, and in an earlier test by 38 in VN."}, "notes": ["The spectrum is that of independent particles, without local fields or spin–orbit coupling. The free electrons' damping isn't calculated, but taken as 0.1 eV. The transitions between bands are smeared by 0.1 eV, and their lifetimes, which would smooth peaks and dips, are left out.", "A reflectance is a flat surface's at normal incidence, and the colour is that of its mirror reflection in daylight. They and ε are means over polarisations. The film is free-standing and has that mean ε, and the sunlight is AM1.5G. The sphere is far smaller than the wavelength, and a value for a range is a mean over photon energy. The dip is the lowest clear local minimum from 390 to 750 nm, and its place is only rough.", "The lowest plasmon is taken as the first energy at which ε₁ rises through zero with an ε₂ under 2, or under 5 if that zero is sharp. The strongest peak of energy loss can lie far higher. Over 8 eV ε₁ often grazes zero, so the plasmon can be many eV wide, and another zero could have counted. Its energy hasn't been tested against measurement."], "structure": {"cell": {"a": 4.168, "b": 5.879, "c": 4.324}, "sites": [["Sn", "1a", 0, 0, 0], ["Sn", "1b", 0, 0.5, 0.111], ["Sn", "1c", 0.5, 0, 0.5132], ["S", "1d", 0.5, 0.5, 0.4954]], "relaxed_in": "r²SCAN+rVV10", "starting_structure": "a calculated one from the Alexandria database"}, "values": {"unscreened_plasma_energy_of_free_electrons_eV": 5.77, "least_unscreened_plasma_energy_over_polarisations_eV": 5.49, "polarisation_of_plasmon_and_onset": "along b", "lowest_plasmon_eV": 14.84, "interband_onset_eV": null, "reflectance_percent": {"450 nm": 59, "550 nm": 56, "633 nm": 59, "650 nm": 60}, "permittivity_at_633_nm": {"ε1": -5.6, "ε2": 20}, "dip_in_reflectance": {"wavelength_nm": 570, "reflectance_percent": 56}, "interband_ε2": {"0.5 eV": 35, "0.75 eV": 48, "1 eV": 23, "1.25 eV": 20, "1.5 eV": 21, "2 eV": 19, "3 eV": 15, "5 eV": 5.7}, "plasmonic_quality_−ε1/ε2_at_633_nm": 0.28, "colour_CIELAB": {"L*": 80, "a*": 1, "b*": -2, "C*": 2}, "sunlight_absorbed_by_an_opaque_piece_percent": 36, "daylight_through_a_10_nm_film_percent": 23, "width_of_hyperbolic_range_eV": 0.0, "absorption_of_a_small_sphere_in_water_um2_per_um3": {"400 to 700 nm": 15, "700 to 1350 nm": 5.8}, "mean_interband_ε2_from_800_to_2500_nm": 30}, "ground_state": {"method": "r²SCAN+rVV10", "program": "dft", "energy_above_hull_meV_per_atom": 107, "magnetic_order": "none"}, "notes_on_the_results": {"notes": ["The free electrons' plasma energy is 5.77 eV (5.6 along a, 6.2 along b and 5.5 along c). The plasmon is given for light polarised along b, where the crystal conducts best. That polarisation's ε₁ first rises through zero at 1.88 eV, but with an ε₂ of 16 that is too damped to count as a plasmon. The lowest zero that is sharp, or has little loss, is the plasmon at 14.84 eV.", "Up to 8 eV, the mean ε₂ of the transitions between bands has a local peak of 51 at 0.7 eV. For light polarised along b, the ε₂ of the transitions between bands is already over 1 at 0.3 eV, the lowest energy that is looked at, so no onset is given. A clear window, in which it stays under 1 just above the plasmon, is looked for only where the plasmon lies under 5 eV.", "At 633 nm, by axis, ε is −9.5 + 21i along a, 1.3 + 15i along b and −8.7 + 24i along c. Depending on the polarisation, it reflects 64% along a, 48% along b and 64% along c, a contrast of 16 points.", "The absorption of a small sphere of it in water has no strong, clear peak between 0.5 and 5 eV, but rises to 90 μm² per μm³ by 5 eV. The sphere's plasmon needs ε₁ near −3.5 and a small ε₂.", "From 1.89 eV to 2.61 eV, ε₁ is negative for one polarisation and positive for another, and that is the widest of several such stretches. But to count as hyperbolic it has to be larger in size than ε₂ in both, and no such range is 0.05 eV wide. Within that stretch it comes nearest at 2.24 eV, where ε is −7.4 + 18i along a, 7.2 + 19i along b and −5.5 + 19i along c."]}, "run_times": {"this_property": ["r²SCAN+rVV10 single point with independent-particle optics (4 atoms, 560 k-points, 30 empty bands): 11 min on 4 vCPUs (AMD EPYC)."]}}